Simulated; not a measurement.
{"material": "R-3m Y₂C(10-14) on R-3m LiPb(01-12)", "family": "joints between two conductors", "design": {"substrate": "LiPb", "film": "Y2C", "fit": 1}, "method": "One abrupt interface between two stoichiometric slabs in vacuum, at 0 K, with the film strained to the substrate. Indices are on the axes of each space group's standard setting. Each crystal was relaxed beforehand in r²SCAN+rVV10 in VASP. The learned potential PET-MAD ranked its faces and endings, and with D3 chose the arrangement, and but for magnetic metals and some other magnets set the film's thinning and inner displacements and each slab's far face, which DFT holds as they are. On earlier builds of our DFT code (PAW, 480 eV, dipole correction), r²SCAN+rVV10 first relaxed up to 6 Å on each side of the interface, and the same atoms of each slab alone, for up to three pairs of endings. The values are those of the pair with the highest work of separation less the cost of its two cuts, which is the potential's less what the bare slabs gain in DFT.", "check_against_measurements": {"summary": "The works were compared with published values for 30 pairs. The 6 pairs of solid elements, whose values rest on estimated surface energies, were 0.27 J/m² off (root mean square), but the 24 of a metal on a carbide, nitride or boride, mostly measured as liquid drops and then raised by 28% (the median by which the solid metals' calculated surface energies exceed their liquids' measured surface tensions), were 1.3 J/m² too high on average, and their differences hardly beat predicting none (1.15 against 1.26 J/m²). The work functions of 41 faces, nearly all of elements, were 0.31 eV off, and 0.11 eV too low on average. Works between other compounds, and the distance, are unchecked. About a fifth of the library was added after this comparison: most of its magnets, ordered alloys and semimetals, every crystal of over 24 atoms, and those with Pr, Nd or a noble gas.", "properties": {"work of separation": {"bar": "missed, with an error in a change of 1.18 J/m², against a bar of 0.45 and 1.44 for predicting no change", "least_change_taken_as_resolved": "1.45 J/m²"}, "contact potential": {"bar": "missed, with an error in a change of 0.41 eV, against a bar of 0.30 and 0.82 for predicting no change", "least_change_taken_as_resolved": "0.45 eV"}}}, "warnings": ["Nothing tests how far the two crystals would react in time, or whether this interface could be grown. Other faces, endings or oxygen contents can give very different values."], "caution": "Some of these results are doubtful; see the notes after them.", "substrate": {"formula": "LiPb", "space_group": "R-3m", "lattice_lengths_A": [4.973, 4.973, 6.115], "face": "(01-12)", "cells_in_the_ending": 1, "outer_planes_before_relaxing": "LiPb, LiPb at 2.5 Å", "on_the_relaxed_bare_face": "each element's outermost atom lies at a depth of 0.0 Å for Li and 0.0 Å for Pb", "bare_work_function_eV": 3.82}, "film": {"formula": "Y2C", "space_group": "R-3m", "lattice_lengths_A": [3.61, 3.61, 18.305], "face": "(10-14)", "cells_in_the_ending": 1, "outer_planes_before_relaxing": "Y₂C, Y₂C at 2.7 Å", "on_the_relaxed_bare_face": "each element's outermost atom lies at a depth of 0.0 Å for Y and 0.2 Å for C", "note": "The lattice lengths are the unstrained crystal's, and the bare levels the strained film's.", "bare_work_function_eV": 2.8}, "fit": "2 cells of Y₂C(10-14) on 3 of LiPb(01-12), with [1-210] along [01-1-1], in 52.5 Å² and 60 atoms; the film is strained by +0.9% and −2.5% in the plane and +0.6% along its normal", "values": {"work_of_separation_J_per_m2": 1.47, "shortest_distance_across_A": 2.29, "contact_potential_eV": -1.02}, "standard_errors": {}, "definitions": {"work_of_separation_J_per_m2": "The energy to part the interface into two relaxed slabs, with the film still strained.", "shortest_distance_across_A": "The shortest distance between an atom of the substrate and one of the film.", "contact_potential_eV": "The film's work function less the substrate's, on the bare faces that join."}, "search": ["the learned potential PET-MAD, with D3's dispersion, relaxed 32 placings, and has a work of separation of 1.66 J/m² for this one", "LiPb ends, before relaxing and in one cell of its face, in LiPb, LiPb at 2.5 Å", "Y₂C ends, before relaxing and in one cell of its face, in Y₂C, Y₂C at 2.7 Å"], "other_endings": [], "bonding": "shortest distance across 2.29 Å (C–Li, the film's atom first); contacts within 1.17 times their covalent radii and 0.7 Å of both atoms' shortest: C–Li 1.9 per nm² at 2.29 Å, C–Pb 1.9 per nm² at 2.49 Å, Y–Li 3.8 per nm² at 3.14–3.28 Å, Y–Pb 15.2 per nm² at 3.15–3.46 Å", "structure": {"cell_A": [[3.521, 0.0, 0.0], [0.0, 14.919, 0.0], [0.0, 0.0, 36.0]], "symbols": "Li Pb Li Pb Li Pb Li Pb Li Pb Li Pb Li Pb Li Pb Li Pb Li Pb Li Pb Li Pb Li Pb Li Pb Li Pb Y C Y Y C Y Y C Y Y C Y Y C Y Y C Y Y C Y Y C Y Y C Y Y C Y", "substrate_atoms": 30, "positions_from_the_learned_potential_A": [[0.02, 0.01, 6.5], [1.77, 2.5, 6.5], [0.02, 2.5, 9.03], [1.78, 0.01, 8.95], [0.02, 0.0, 11.47], [1.78, 2.49, 11.47], [0.02, 2.31, 14.56], [1.78, 14.76, 13.87], [1.77, 0.11, 16.86], [1.77, 3.25, 17.01], [0.02, 4.98, 6.5], [1.77, 7.47, 6.5], [0.02, 7.47, 9.03], [1.78, 4.99, 8.95], [0.02, 4.97, 11.47], [1.78, 7.46, 11.47], [0.02, 7.44, 13.89], [1.78, 4.86, 13.69], [0.02, 5.17, 15.83], [1.77, 7.36, 16.7], [0.02, 9.96, 6.5], [1.77, 12.44, 6.5], [0.02, 12.45, 9.03], [1.78, 9.96, 8.95], [0.02, 9.95, 11.47], [1.78, 12.43, 11.47], [0.02, 12.51, 15.04], [1.78, 10.11, 13.74], [0.01, 9.53, 15.89], [1.77, 11.27, 17.26], [3.51, 8.64, 29.5], [1.75, 14.52, 29.25], [3.52, 12.8, 29.28], [1.76, 14.39, 26.84], [3.52, 12.68, 26.83], [1.76, 10.96, 26.75], [0.0, 12.62, 24.33], [1.77, 10.91, 24.23], [0.01, 9.2, 24.13], [1.77, 10.86, 21.73], [0.0, 9.16, 21.63], [1.77, 7.43, 21.56], [0.0, 9.02, 19.14], [1.77, 14.85, 19.18], [0.01, 13.23, 19.03], [3.51, 1.18, 29.5], [1.75, 7.07, 29.25], [3.52, 5.34, 29.28], [1.76, 6.93, 26.84], [3.52, 5.22, 26.83], [1.76, 3.5, 26.75], [0.0, 5.16, 24.33], [1.77, 3.45, 24.23], [0.01, 1.74, 24.13], [1.77, 3.42, 21.76], [0.01, 1.73, 21.68], [1.77, 0.0, 21.58], [0.01, 1.62, 19.18], [1.77, 7.28, 19.2], [0.01, 5.64, 18.95]], "relaxed_positions_A": [[0.02, 0.01, 6.5], [1.77, 2.5, 6.5], [0.02, 2.5, 9.03], [1.78, 0.01, 8.95], [0.02, 0.0, 11.47], [1.78, 2.49, 11.47], [0.02, 2.26, 14.56], [1.78, 14.67, 13.87], [1.77, 0.14, 16.84], [1.77, 3.31, 17.01], [0.02, 4.98, 6.5], [1.77, 7.47, 6.5], [0.02, 7.47, 9.03], [1.78, 4.99, 8.95], [0.02, 4.97, 11.47], [1.78, 7.46, 11.47], [0.02, 7.41, 13.87], [1.78, 4.78, 13.7], [0.01, 5.18, 15.82], [1.77, 7.34, 16.7], [0.02, 9.96, 6.5], [1.77, 12.44, 6.5], [0.02, 12.45, 9.03], [1.78, 9.96, 8.95], [0.02, 9.95, 11.47], [1.78, 12.43, 11.47], [0.01, 12.44, 15.13], [1.78, 10.12, 13.74], [0.01, 9.51, 15.89], [1.77, 11.17, 17.36], [3.51, 8.71, 29.46], [1.75, 14.6, 29.21], [3.52, 12.87, 29.24], [1.76, 14.46, 26.81], [3.52, 12.75, 26.79], [1.77, 11.03, 26.71], [0.01, 12.69, 24.3], [1.77, 10.98, 24.2], [0.01, 9.27, 24.1], [1.77, 10.9, 21.71], [0.01, 9.18, 21.6], [1.77, 7.44, 21.56], [0.01, 8.98, 19.13], [1.77, 14.86, 19.12], [0.01, 13.23, 18.96], [3.51, 1.25, 29.46], [1.75, 7.14, 29.21], [3.52, 5.41, 29.24], [1.76, 7.0, 26.81], [3.52, 5.29, 26.79], [1.77, 3.57, 26.71], [0.01, 5.23, 24.3], [1.77, 3.52, 24.2], [0.01, 1.81, 24.1], [1.77, 3.46, 21.75], [0.01, 1.74, 21.63], [1.77, 0.03, 21.54], [0.01, 1.64, 19.15], [1.77, 7.24, 19.19], [0.01, 5.59, 18.94]], "largest_force_eV_per_A": 0.025}, "notes_on_the_results": {"warnings": ["The joined cell has rearranged, moving an atom of Li in LiPb by 1.8 Å, and another search could end elsewhere.", "The crystals have begun to react or mix, and the values include that. These atoms have lost at least half of their shortest bonds to their own crystal, and are bonded to the other: 1 Li of LiPb (from Pb to C)."]}, "run_times": ["structure search with the learned potential PET-MAD and D3 (60 atoms): 105 s on 16 vCPUs (AMD EPYC).", "r²SCAN+rVV10 relaxation of a slab in our DFT code, 2 runs (30 to 60 atoms): 48 to 127 s each on 16 vCPUs (AMD EPYC).", "r²SCAN+rVV10 single point of a slab in our DFT code, 3 runs (30 to 60 atoms): 14 to 72 s each on 16 vCPUs (AMD EPYC, Intel Xeon).", "r²SCAN+rVV10 relaxation of a slab in our DFT code (30 atoms): 127 s on 16 vCPUs (Intel Xeon).", "r²SCAN+rVV10 single point of a slab in our DFT code, 4 runs (30 to 60 atoms): 46 to 192 s each on 8 vCPUs (Intel Xeon).", "r²SCAN+rVV10 relaxation of a slab in our DFT code (30 atoms): 122 s on 8 vCPUs (Intel Xeon)."]}